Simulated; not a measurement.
{"material": "amorphous SiO₂/largely crystalline HfO₂ with an oxide layer of 50% Ga and 50% Lu", "family": "dipole layers between amorphous silica and largely crystalline hafnia", "design": {"dopant": "Ga", "codopant": "Lu", "share": 50}, "added_cations_1e14_per_cm2": {"Ga": 3.63, "Lu": 3.63}, "method": "Learned potentials made this structure. NEP89 quenched the two films, and PET-MAD relaxed them, and then, with every mass set to 25 u, melted the middle of the stack at 5000 K, held it at 3200 K for 4.5 ps, cooled it to 1400 K in 9 ps and then to 100 K, and relaxed it. r²SCAN at 500 eV (PAW, Γ point, dipole correction) then relaxed it for up to 12 steps, towards 0.12 eV/Å. Atoms tagged 0 stayed where the potentials put them, and those tagged 2 moved as one body. The undoped stacks' and crystalline oxides' values were calculated beforehand in the DFT code, with the same PAW files. A threshold shift is the vacuum step of a blank, which is the same stack with a layer of HfO₂, less this stack's.", "check_against_measurements": "This method missed its check: for six elements, differences between mean shifts were 0.32 V off, where 0.25 was allowed and predicting no change gives 0.44. That supports a large change's direction, and not its size. The other quantities are unchecked. No measured shift was compared for Ga. No measured shift was compared for Lu.", "limits": "There is no silicon channel, gate metal or fixed charge, and the layer was put at the interface by hand. The potentials have no explicit long-range electrostatics. PET-MAD's energies favour large dipoles more than r²SCAN's do, so it probably exaggerates differences between layers. The slab's free faces can set its gap. The melt's height is fixed by an assumed volume for each oxide, which the added thickness mostly repeats.", "note": "This is one small glass. Its step scatters from glass to glass by 0.6 to 1.2 V, depending on the layer, so only the mean of many is a prediction. A state's shares are as the DFT code divides it among the atoms, and another division would give other shares.", "zero_of_the_shifts": "The blank only adds HfO₂ to HfO₂, which should shift nothing, yet its vacuum step lies 0.26 ± 0.05 V from that of the stack with no layer, for an unknown cause. So the zero of these shifts is unsure by about that much, and those from the blank were mostly more negative than the measured ones.", "threshold_shift_of_all_cells_V": {"mean": 0.022, "standard_error": 0.071, "cells": 127, "mean_from_the_stack_with_no_layer": 0.288}, "r2SCAN": {"vacuum_step_hafnia_less_silica_eV": -1.544, "slab_gap_eV": 4.106, "highest_filled_state_shares": {"O": 0.91, "Si": 0.03, "Hf": 0.0, "Ga": 0.01, "Lu": 0.05}, "lowest_empty_state_shares": {"O": 0.4, "Si": 0.0, "Hf": 0.6, "Ga": 0.0, "Lu": 0.0}, "threshold_shift_V": -0.016, "largest_force_left_eV_per_angstrom": 0.072, "dopants": {"Ga": {"effective_coordination_number": 4.11, "oxygen_bond_angstrom": 1.862, "share_of_its_oxygens_on_Si": 0.6, "share_of_its_oxygens_on_Hf": 0.4}, "Lu": {"effective_coordination_number": 5.74, "oxygen_bond_angstrom": 2.231, "share_of_its_oxygens_on_Si": 0.57, "share_of_its_oxygens_on_Hf": 0.48}}, "Si_O_Si_bridges": 39, "oxygens_on_one_Si": 17, "O_O_bonds": 0}, "structure_from_the_learned_potentials": {"cell_angstrom": [10.5, 10.5, 29.0], "elements": "O O Si O O O O Si Si O O Si O O O Si O O Si Si Si O O Si O O O Si O O Si Si O O O O O Si Si O O O Si Si O O Si O O Si O O O O O O O O O Si O Si Si O O O O Si Si O O Si O Hf O Hf O Hf Hf O O Hf Hf O O O O Hf O O O O O O O Hf O Hf O Hf O Hf O O Hf O O Hf O O O Hf O Hf O O O O O Hf O O O Hf O O O O Hf Hf O Hf Hf Hf O O O Hf O O O O O Hf Ga Lu O Ga O O Lu Lu O Lu O O Ga Ga O O O O O O", "tags": "01110100010100111001001000001100110001001010111011101010000110101111011111221112112122221122211211111212211122222222111112111212122112122221122211111111111111111111", "positions_angstrom": [[2.293, 9.936, 7.31], [8.005, 0.551, 9.868], [10.415, 8.723, 17.521], [2.265, 5.3, 11.152], [10.026, 10.475, 7.515], [5.112, 8.892, 12.738], [7.614, 9.796, 6.206], [3.198, 8.731, 6.715], [0.568, 2.601, 8.783], [1.911, 10.391, 12.043], [9.346, 1.275, 5.418], [10.386, 8.2, 14.376], [1.461, 1.271, 8.791], [9.196, 4.045, 5.549], [4.763, 6.247, 12.349], [6.978, 6.694, 9.655], [6.713, 10.063, 19.102], [6.15, 9.936, 8.362], [1.002, 10.329, 8.209], [7.534, 4.269, 11.772], [3.392, 6.002, 7.592], [3.493, 7.612, 7.868], [8.781, 4.574, 12.694], [0.441, 7.893, 5.915], [5.853, 1.203, 6.4], [0.282, 7.858, 7.557], [1.754, 5.787, 7.658], [6.083, 5.442, 6.857], [6.007, 7.646, 10.541], [5.583, 0.295, 10.875], [0.398, 6.431, 8.367], [9.341, 2.633, 6.339], [7.327, 5.393, 10.608], [4.25, 3.867, 10.864], [2.081, 8.043, 5.643], [0.166, 2.857, 7.241], [4.703, 9.292, 6.234], [2.973, 4.391, 9.945], [6.062, 10.117, 6.745], [10.09, 9.16, 5.334], [1.483, 2.58, 12.166], [6.029, 2.026, 8.861], [4.78, 7.695, 11.592], [9.2, 10.286, 6.11], [0.648, 9.46, 9.549], [1.658, 3.651, 9.361], [9.059, 9.972, 12.519], [9.614, 5.577, 7.771], [2.535, 1.297, 14.281], [1.924, 1.218, 12.824], [9.815, 2.528, 9.771], [6.267, 6.156, 8.3], [3.256, 3.363, 16.436], [4.55, 5.86, 6.39], [9.146, 4.454, 15.78], [10.116, 6.56, 5.403], [7.469, 5.895, 6.084], [5.995, 3.833, 6.861], [8.076, 2.392, 7.318], [6.406, 0.567, 9.508], [0.903, 10.054, 17.817], [9.087, 5.544, 6.195], [8.801, 1.716, 10.702], [3.85, 4.76, 8.561], [3.645, 4.095, 13.421], [0.873, 4.754, 14.096], [3.409, 8.01, 10.907], [4.666, 4.643, 12.25], [6.465, 2.39, 7.343], [7.69, 2.77, 11.176], [0.312, 6.855, 9.902], [5.889, 10.329, 12.401], [6.706, 7.317, 19.641], [8.517, 0.25, 19.374], [4.671, 0.518, 21.657], [8.163, 1.78, 23.236], [4.701, 7.821, 18.133], [1.239, 5.737, 19.497], [1.2, 0.63, 19.613], [6.409, 2.931, 23.664], [10.147, 1.93, 19.399], [4.654, 6.196, 16.349], [9.909, 4.366, 22.133], [8.083, 4.025, 18.108], [4.67, 5.768, 21.651], [9.916, 0.49, 23.61], [1.159, 0.524, 21.652], [4.665, 7.028, 23.233], [9.271, 7.04, 14.262], [2.747, 9.75, 19.881], [9.918, 8.181, 23.663], [8.166, 8.496, 21.849], [4.667, 8.495, 21.844], [7.349, 6.342, 17.419], [6.302, 4.748, 20.067], [4.663, 1.78, 23.236], [4.578, 1.176, 16.164], [4.908, 6.363, 19.686], [8.864, 8.958, 17.958], [6.35, 1.3, 17.292], [4.623, 5.153, 18.101], [1.16, 1.781, 23.234], [3.162, 9.468, 16.552], [1.16, 3.248, 21.843], [1.162, 7.031, 23.229], [5.354, 2.264, 18.722], [2.902, 6.953, 19.648], [7.923, 5.613, 19.386], [6.419, 0.49, 23.607], [4.662, 3.242, 21.841], [2.912, 5.738, 23.595], [9.915, 9.618, 22.136], [8.158, 5.774, 21.652], [2.911, 4.361, 22.13], [8.16, 3.247, 21.845], [1.154, 5.771, 21.649], [5.753, 4.867, 15.432], [8.411, 1.358, 17.71], [6.544, 9.972, 16.464], [6.74, 8.333, 17.666], [9.86, 5.069, 19.964], [2.913, 8.178, 23.661], [2.774, 4.357, 19.963], [3.766, 3.285, 18.493], [0.623, 2.499, 16.31], [6.413, 5.739, 23.609], [2.706, 6.095, 16.11], [6.413, 8.18, 23.666], [2.75, 8.557, 18.316], [6.418, 9.614, 22.138], [8.171, 0.523, 21.654], [9.762, 2.992, 17.708], [1.607, 4.41, 15.99], [6.411, 4.365, 22.135], [6.787, 2.691, 15.962], [9.91, 2.932, 23.663], [2.913, 0.489, 23.603], [8.164, 7.028, 23.237], [2.912, 2.93, 23.661], [9.735, 9.679, 13.957], [0.779, 7.58, 18.381], [1.165, 8.498, 21.839], [9.909, 5.74, 23.605], [2.916, 9.614, 22.136], [9.626, 8.404, 9.784], [4.844, 9.688, 15.183], [0.163, 8.395, 15.985], [9.519, 5.264, 14.165], [5.634, 7.794, 15.792], [1.192, 7.906, 13.509], [1.495, 8.385, 11.485], [5.016, 2.752, 14.72], [10.098, 9.796, 20.079], [2.328, 1.039, 16.399], [7.453, 10.008, 12.609], [2.426, 1.758, 18.512], [1.878, 4.297, 12.636], [7.38, 4.546, 16.368], [6.137, 4.068, 12.666], [5.361, 0.806, 13.569], [0.84, 4.595, 17.847], [8.162, 7.655, 9.148], [9.517, 0.944, 11.945], [9.6, 8.782, 11.571]]}, "structure_after_r2SCAN": {"cell_angstrom": [10.5, 10.5, 29.0], "elements": "O O Si O O O O Si Si O O Si O O O Si O O Si Si Si O O Si O O O Si O O Si Si O O O O O Si Si O O O Si Si O O Si O O Si O O O O O O O O O Si O Si Si O O O O Si Si O O Si O Hf O Hf O Hf Hf O O Hf Hf O O O O Hf O O O O O O O Hf O Hf O Hf O Hf O O Hf O O Hf O O O Hf O Hf O O O O O Hf O O O Hf O O O O Hf Hf O Hf Hf Hf O O O Hf O O O O O Hf Ga Lu O Ga O O Lu Lu O Lu O O Ga Ga O O O O O O", "tags": "01110100010100111001001000001100110001001010111011101010000110101111011111221112112122221122211211111212211122222222111112111212122112122221122211111111111111111111", "positions_angstrom": [[2.293, 9.936, 7.31], [8.022, 0.531, 9.844], [10.512, 8.667, 17.418], [2.266, 5.318, 11.116], [10.026, 10.475, 7.515], [5.135, 8.885, 12.704], [7.614, 9.796, 6.206], [3.198, 8.731, 6.715], [0.568, 2.601, 8.783], [1.922, 10.33, 12.036], [9.346, 1.275, 5.418], [10.381, 8.109, 14.308], [1.461, 1.271, 8.791], [9.196, 4.045, 5.549], [4.766, 6.244, 12.332], [7.009, 6.681, 9.639], [6.816, 10.087, 18.923], [6.15, 9.936, 8.362], [1.002, 10.329, 8.209], [7.553, 4.241, 11.726], [3.392, 6.002, 7.592], [3.493, 7.612, 7.868], [8.828, 4.521, 12.618], [0.441, 7.893, 5.915], [5.853, 1.203, 6.4], [0.282, 7.858, 7.557], [1.754, 5.787, 7.658], [6.083, 5.442, 6.857], [6.058, 7.632, 10.544], [5.592, 0.288, 10.85], [0.398, 6.431, 8.367], [9.341, 2.633, 6.339], [7.357, 5.362, 10.562], [4.241, 3.859, 10.857], [2.081, 8.043, 5.643], [0.166, 2.857, 7.241], [4.703, 9.292, 6.234], [2.973, 4.387, 9.932], [6.062, 10.117, 6.745], [10.09, 9.16, 5.334], [1.57, 2.543, 12.08], [6.029, 2.026, 8.861], [4.812, 7.683, 11.564], [9.2, 10.286, 6.11], [0.659, 9.449, 9.536], [1.659, 3.652, 9.348], [9.078, 9.942, 12.501], [9.614, 5.577, 7.771], [2.656, 1.294, 14.19], [2.011, 1.188, 12.75], [9.823, 2.521, 9.778], [6.267, 6.156, 8.3], [3.384, 3.314, 16.317], [4.55, 5.86, 6.39], [9.166, 4.288, 15.686], [10.116, 6.56, 5.403], [7.469, 5.895, 6.084], [5.995, 3.833, 6.861], [8.076, 2.392, 7.318], [6.422, 0.569, 9.493], [0.988, 10.008, 17.691], [9.087, 5.544, 6.195], [8.81, 1.69, 10.694], [3.85, 4.76, 8.561], [3.659, 4.098, 13.397], [0.905, 4.704, 14.036], [3.454, 8.007, 10.858], [4.688, 4.64, 12.232], [6.465, 2.39, 7.343], [7.681, 2.733, 11.146], [0.311, 6.849, 9.9], [5.923, 10.318, 12.361], [6.828, 7.31, 19.491], [8.64, 0.226, 19.213], [4.781, 0.509, 21.524], [8.273, 1.771, 23.103], [4.808, 7.777, 17.998], [1.348, 5.681, 19.353], [1.294, 0.604, 19.481], [6.519, 2.922, 23.532], [10.23, 1.871, 19.207], [4.73, 6.166, 16.244], [10.019, 4.357, 22.0], [8.188, 3.992, 18.036], [4.78, 5.759, 21.518], [10.026, 0.481, 23.477], [1.27, 0.515, 21.519], [4.775, 7.019, 23.1], [9.268, 6.944, 14.248], [2.843, 9.716, 19.748], [10.029, 8.172, 23.53], [8.276, 8.487, 21.717], [4.778, 8.486, 21.711], [7.444, 6.289, 17.282], [6.419, 4.747, 19.941], [4.774, 1.771, 23.103], [4.636, 1.09, 16.121], [5.029, 6.337, 19.554], [8.963, 8.915, 17.85], [6.404, 1.208, 17.226], [4.735, 5.108, 17.984], [1.271, 1.772, 23.102], [3.237, 9.385, 16.429], [1.27, 3.239, 21.71], [1.272, 7.022, 23.097], [5.44, 2.211, 18.658], [3.015, 6.898, 19.505], [8.048, 5.594, 19.266], [6.53, 0.481, 23.474], [4.773, 3.233, 21.708], [3.022, 5.73, 23.462], [10.026, 9.609, 22.003], [8.269, 5.765, 21.52], [3.022, 4.352, 21.998], [8.27, 3.238, 21.712], [1.265, 5.762, 21.517], [5.816, 4.834, 15.326], [8.492, 1.304, 17.525], [6.639, 9.919, 16.316], [6.85, 8.284, 17.505], [9.979, 5.055, 19.855], [3.023, 8.169, 23.528], [2.883, 4.314, 19.834], [3.878, 3.239, 18.374], [0.747, 2.445, 16.166], [6.524, 5.73, 23.476], [2.783, 6.061, 16.024], [6.523, 8.171, 23.533], [2.847, 8.501, 18.202], [6.529, 9.605, 22.006], [8.281, 0.514, 21.521], [9.808, 2.921, 17.476], [1.732, 4.354, 15.881], [6.522, 4.356, 22.002], [6.789, 2.66, 15.94], [10.021, 2.923, 23.53], [3.023, 0.48, 23.47], [8.275, 7.019, 23.104], [3.022, 2.921, 23.528], [9.728, 9.597, 13.937], [0.869, 7.533, 18.286], [1.275, 8.489, 21.706], [10.02, 5.731, 23.472], [3.026, 9.605, 22.003], [9.625, 8.412, 9.756], [4.922, 9.626, 15.074], [0.245, 8.298, 15.895], [9.554, 5.174, 14.112], [5.736, 7.736, 15.658], [1.166, 7.798, 13.415], [1.51, 8.313, 11.41], [5.029, 2.717, 14.691], [10.206, 9.77, 19.957], [2.416, 0.967, 16.305], [7.472, 9.97, 12.574], [2.528, 1.727, 18.394], [1.906, 4.272, 12.575], [7.412, 4.49, 16.306], [6.161, 4.068, 12.622], [5.414, 0.805, 13.518], [0.918, 4.554, 17.7], [8.181, 7.643, 9.113], [9.524, 0.922, 11.94], [9.606, 8.763, 11.54]]}, "run_times": ["melt and quench of 2 cells with the learned potential PET-MAD, 64 runs (164 atoms): 2,019 to 6,539 s each on 4 vCPUs (AMD EPYC, Intel Xeon).", "r²SCAN relaxation, 128 runs (164 atoms): 152 to 1,283 s each on 16 vCPUs (AMD EPYC, Intel Xeon).", "HSE06 single point, 3 runs (164 atoms): 629 to 732 s each on 16 vCPUs (AMD EPYC)."]}